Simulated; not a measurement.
{"formula": "PdHfF6", "space_group": "R-3", "property": "surface energy and band edges", "of": {"face": "(0 1 -1 2)", "termination": "F, with 2 F at 1.37 Å beneath it as cut"}, "method": {"name": "r²SCAN on a slab, with HSE06 for the band edges that are marked so", "program": "dft", "known_error": "Magnets with a gap are untested, and on ten faces of other crystals ionisation energies were on average 0.8 eV too low in r²SCAN and 0.4 eV off in HSE06, and up to 1.7 and 1.1 too low."}, "notes": ["The slab was started in the crystal's magnetic order, and no other was tried at the face.", "The band edges are the crystal's own, and leave out the face's states in the gap.", "The moments are sizes, for each element's outermost atoms, however deep those lie. Each is within a sphere whose radius is about 0.4 of its atom's shortest bond, so a change in that bond at the face changes the value by that alone.", "The cut parts a slightly buckled plane of atoms, and a face that ends in the whole plane can have very different values.", "The cut breaks 6.5 Pd–F (2.17 Å) bonds per nm², for the two new faces together.", "The slab's atoms weren't shaken in DFT, so any distortion that orders the orbitals at the face may have been missed. In our tests with a U on six faces whose ions have a choice of orbitals, shaking lowered two surface energies, by 12 and 23%.", "The slab is bare and stoichiometric. A learned potential (PET-OMat) chose its cut and starting positions, from which r²SCAN relaxed it, with its middle held. A reconstruction may have been missed.", "The values leave out spin–orbit coupling.", "The remaining notes are on the crystal's structure and ground state.", "r²SCAN can choose the wrong magnetic order, or give one to a crystal that really has none."], "caution": "The crystal's structure or ground state is in some doubt; see the notes after the results.", "structure": {"cell": {"a": 5.351, "c": 14.697}, "sites": [["Pd", "3a", 0, 0, 0], ["Hf", "3b", 0, 0, 0.5], ["F", "18f", 0.0135, 0.3792, 0.2458]], "relaxed_in": "r²SCAN", "starting_structure": "a calculated one, made by putting other elements into a structure from the Materials Project or the Crystallography Open Database and relaxing it with the learned potential PET-OMat", "slab": {"atoms": 80, "thickness_A": 19.6, "surface_cell": {"a": 5.79, "b": 10.7, "gamma": 90.0}}}, "values": {"surface_energy_J_per_m2": 0.4, "ionisation_energy_eV": 8.5, "electron_affinity_eV": 5.9, "ionisation_energy_hse06_eV": 9.63, "electron_affinity_hse06_eV": 5.2, "gap_at_face_eV": 1.7, "empty_surface_states_below_conduction_bottom_eV": 0.9, "tensile_surface_stress_averaged_over_directions_N_per_m": 0.1, "outer_atoms_move_out_from_slab_middle_A": {"F": -0.07}, "moment_within_spheres_of_topmost_atoms_μB": {"Pd": 1.41}, "their_moment_within_spheres_in_the_crystal_μB": {"Pd": 1.47}}, "ground_state": {"method": "r²SCAN", "program": "dft", "energy_above_hull_meV_per_atom": 36, "magnetic_order": "antiferromagnetic"}, "notes_on_the_results": {"notes": ["The remaining notes are on the crystal's structure and ground state.", "Without a U, the gap in r²SCAN of a compound with moments on an open d shell can be several times too narrow."]}, "run_times": {"this_property": ["The learned potential PET-OMat, first guess at the structure, which DFT may not use (16 atoms): 14 s on 4 vCPUs (Intel Xeon).", "The learned potential PET-OMat, screening and relaxations of candidate slabs, 4 runs: from 81 s (at most 96 atoms, 1 face) to 14 min (at most 96 atoms, 13 faces) on 16 vCPUs (AMD EPYC), summing to 22 min.", "r²SCAN relaxation in a fixed cell, 6 runs (6 k-points, spin-polarised, cell with vacuum): from 66 s (48 atoms, 6 steps) to 3.3 min (96 atoms, 5 steps) on 16 vCPUs (Intel Xeon), summing to 14 min.", "r²SCAN single point, 12 runs (spin-polarised): from 10 s (16 atoms, 60 k-points) to 2.7 min (80 atoms, 12 k-points, cell with vacuum) on 16 vCPUs (Intel Xeon), summing to 14 min.", "r²SCAN single point with band energies, 3 runs (bands at 22 k-points, spin-polarised, cell with vacuum): from 6.0 min (80 atoms, 12 k-points) to 10 min (96 atoms, 12 k-points) on 16 vCPUs (Intel Xeon), summing to 24 min.", "r²SCAN single point with band energies (16 atoms, 32 k-points, bands at 1 k-point, spin-polarised): 28 s on 4 vCPUs (Intel Xeon).", "HSE06 single point with band energies (16 atoms, 32 k-points, bands at 3 k-points, spin-polarised): 61 s on 16 vCPUs (AMD EPYC).", "HSE06 single point, 3 runs (6 k-points, spin-polarised, cell with vacuum): from 4.2 min (48 atoms) to 7.2 min (64 atoms) on 16 vCPUs (Intel Xeon), summing to 16 min.", "Together these used 24 vCPU-hours.", "These runs were for 3 cuts of its faces together."]}}